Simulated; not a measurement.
{"formula": "CaAlSi2", "space_group": "P-3m1", "property": "relaxed structure and formation energy", "method": {"name": "r²SCAN", "program": "dft", "known_error": "On alloys and other crystals with few anions or none in our tests, it missed measured formation enthalpies by 0.05 eV per atom and volumes by 1.5% on average. Its competing phases and elements may have used any of our builds. Put on one zero, their energies agreed within 0.13 meV per atom in nine of ten, but about one magnetic run in fifty ended in another state."}, "notes": ["A learned potential took the relaxation's first steps, and DFT finished it. No distortion of lower symmetry was looked for, except any that an order of spins or orbitals brings, so the crystal may be unstable against one.", "The hull is built from a list of measured and predicted phases of these elements, in the same method. Most of those were relaxed by a learned potential and then loosely by DFT, which in a few left the potential's cell as it was.", "The states at the Fermi level are averaged over about 0.1 eV.", "A label such as Si1 counts that element's sites, in the structure's order.", "The formation energy is relative to fcc Ca, fcc Al and diamond Si.", "Our list of phases has no other structure of this formula, so none was compared."], "values": {"formation_energy_eV_per_atom": -0.359, "energy_above_hull_meV_per_atom": 25, "cohesive_energy_eV_per_atom": 4.11, "band_gap_eV": 0.0, "states_at_fermi_level_per_eV_per_atom": 0.16, "unenhanced_sommerfeld_coefficient_mJ_per_K2_per_mol_of_atoms": 0.37, "density_g_per_cm3": 2.43, "volume_Å3_per_atom": 21.07, "magnetic_order": "none", "dimensions_of_bonding": 3, "is_polar": false, "nearest_neighbours_Å": {"Si–Si": 2.46, "Al–Si": 2.47, "Ca–Si": 3.01}, "neighbours": {"Ca": "6 Si (3 at 3.01 and 3 at 3.06 Å) [octahedron, angles 83 to 96°; 3 more Si at 3.59 Å]", "Al": "4 Si (3 at 2.47 and 1 at 2.59 Å) and 3 Al at 2.96 Å", "Si1": "3 Si at 2.46 Å and 3 Ca at 3.06 Å [3 more Ca at 3.59 Å]", "Si2": "4 Al (3 at 2.47 and 1 at 2.59 Å) and 3 Ca at 3.01 Å"}, "shortest_distances_of_other_pairs_Å": {"Ca–Al": 3.55}, "lowest_mixture_of_other_formulas": [{"formula": "CaAl2Si2", "space_group": "P-3m1", "share_of_atoms": 0.625, "formation_energy_eV_per_atom": -0.356, "structure_is_from": "the Materials Project"}, {"formula": "CaSi2", "space_group": "R-3m", "share_of_atoms": 0.375, "formation_energy_eV_per_atom": -0.431, "structure_is_from": "the Materials Project"}], "energy_above_that_mixture_meV_per_atom": 25}, "structure": {"cell": {"a": 4.055, "c": 11.838}, "sites": [["Ca", "2c", 0, 0, 0.1983], ["Al", "2d", "1/3", "2/3", 0.4235], ["Si", "2d", "1/3", "2/3", 0.0315], ["Si", "2d", "1/3", "2/3", 0.6421]], "relaxed_in": "r²SCAN", "before_relaxation": {"source": "a calculated one, made by putting other elements into a structure from the Materials Project or the Crystallography Open Database and relaxing it with the learned potential PET-OMat", "space_group": "P-3m1", "cell": {"a": 4.106, "c": 11.506}, "sites": [["Ca", "2c", 0, 0, 0.1921], ["Al", "2d", "1/3", "2/3", 0.4204], ["Si", "2d", "1/3", "2/3", 0.0238], ["Si", "2d", "1/3", "2/3", 0.6447]]}}, "notes_on_the_results": {"notes": ["The relaxed crystal is itself among the listed phases, one from Alexandria.", "No moments survive from a start with parallel spins.", "Its electrons could fill whole bands, but these overlap the next by at least 1.01 eV."]}, "run_times": {"relaxation_and_ground_state": ["The learned potential PET-MAD, first guess at the structure, which DFT may not use (8 atoms): 19 s on 4 vCPUs (AMD EPYC).", "r²SCAN single point, 4 runs (8 atoms): from 6 s (225 k-points, light settings) to 12 s (576 k-points) on 4 vCPUs (AMD EPYC), summing to 33 s.", "r²SCAN relaxation (8 atoms, 243 k-points, 5 steps): 11 s on 4 vCPUs (AMD EPYC).", "r²SCAN single point with band energies (8 atoms, 400 k-points, bands at 172 k-points): 6 s on 16 vCPUs (AMD EPYC).", "Together these used 5.8 vCPU-minutes."]}}